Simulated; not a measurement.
{"formula": "RhSeF", "space_group": "P3m1", "property": "Bader charges", "method": {"name": "r²SCAN+rVV10, with Bader's analysis of the density", "program": "our DFT code", "known_error": "In our tests on over 100 crystals, our DFT code's and VASP's mean charges of an element differed by 0.01 e in the median, and by about 0.3 e at most, in perchlorates, where our DFT code's match a calculation with all the electrons."}, "notes": ["A Bader charge is not an oxidation state: in a salt it's usually smaller, and in an alloy it also counts how the atoms share the space.", "Our own script averages the atoms' charges, and gives any maximum of the density on a bond between two like atoms of a non-metal or metalloid to those atoms."], "caution": "The crystal's structure or ground state is in some doubt; see the notes after the results.", "values": {"mean_charges_e": {"Rh": 0.61, "Se": 0.11, "F": -0.72}, "mean_basin_volumes_Å3": {"Rh": 15.2, "Se": 20.7, "F": 12.4}}, "structure": {"cell": {"a": 3.394, "c": 4.834}, "sites": [["Rh", "1a", 0, 0, 0], ["Se", "1b", "1/3", "2/3", 0.2677], ["F", "1c", "2/3", "1/3", 0.7602]], "relaxed_in": "r²SCAN+rVV10", "starting_structure": "a calculated one from the Open Quantum Materials Database"}, "ground_state": {"method": "r²SCAN+rVV10", "program": "our DFT code", "energy_above_hull_meV_per_atom": 0, "magnetic_order": "none"}, "notes_on_the_results": {"notes": ["The remaining notes are on the crystal's structure and ground state.", "In our tests on compounds of Rh, Ir, Pd, Pt or Au with oxygen or a halogen, so narrow a gap in r²SCAN+rVV10 was typically 45 to 65% narrower than HSE06's, which may itself be too wide."]}, "run_times": {"this_property": ["Our DFT code, r²SCAN+rVV10 single point with Bader charges (3 atoms, 972 k-points): 16 s on 4 vCPUs (Intel Xeon)."]}}